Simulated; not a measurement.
{"formula": "GdCBr", "space_group": "C2/m", "property": "Bader charges", "method": {"name": "r²SCAN+rVV10, with Bader's analysis of the density", "program": "our DFT code", "known_error": "In our tests on over 100 crystals, our DFT code's and VASP's mean charges of an element differed by 0.01 e in the median, and by about 0.3 e at most, in perchlorates, where our DFT code's match a calculation with all the electrons."}, "notes": ["A Bader charge is not an oxidation state: in a salt it's usually smaller, and in an alloy it also counts how the atoms share the space.", "Our own script averages the atoms' charges, and gives any maximum of the density on a bond between two like atoms of a non-metal or metalloid to those atoms.", "Electrons between the atoms, as in an electride, count as an atom's unless the density has a maximum there.", "The remaining notes are on the crystal's structure and ground state.", "Without a U, r²SCAN+rVV10 can turn an insulating oxide or halide with moments into a metal."], "caution": "The crystal's structure or ground state is in some doubt; see the notes after the results.", "structure": {"cell": {"a": 7.033, "b": 3.83, "c": 9.888, "beta": 94.62}, "sites": [["Gd", "4i", 0.144, 0, 0.1496], ["C", "4i", 0.4257, 0, 0.0373], ["Br", "4i", 0.1761, 0, 0.6598]], "relaxed_in": "r²SCAN+rVV10", "starting_structure": "a calculated one from the Materials Project"}, "values": {"mean_charges_e": {"Gd": 1.8, "C": -1.09, "Br": -0.71}, "mean_basin_volumes_Å3": {"Gd": 16.6, "C": 14.0, "Br": 35.7}}, "ground_state": {"method": "r²SCAN+rVV10", "program": "our DFT code", "energy_above_hull_meV_per_atom": 0, "magnetic_order": "antiferromagnetic"}, "notes_on_the_results": {"notes": ["The remaining notes are on the crystal's structure and ground state.", "r²SCAN+rVV10 can choose the wrong magnetic order in a metal."]}, "run_times": {"this_property": ["Our DFT code, r²SCAN+rVV10 single point with Bader charges (12 atoms, 392 k-points, spin-polarised): 58 s on 16 vCPUs (AMD EPYC)."]}}